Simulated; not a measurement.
{"formula": "Gd2Si2O7", "space_group": "P-1", "property": "lattice thermal conductivity", "of": {"temperature_K": 300}, "method": {"name": "the phonons' Boltzmann equation with three-phonon, four-phonon and isotope scattering but none by spins, and wave-like tunnelling between branches, on forces from r²SCAN", "program": "The DFT code, phono3py 4.13 and FourPhonon 1.3, with our own scripts for the force constants", "known_error": "In our test of r²SCAN near 300 K on 44 crystals that are bonded in three dimensions, it lay typically 13% above single crystals' measured values and 50% above polycrystals', and one in ten was off by a factor of 2. None of those was a metal or a magnet, or held hydrogen."}, "notes": ["The conductivity is a mean over directions, for the perfect lattice as it is at 0 K, whether or not that survives to this temperature.", "The force constants were fitted to the forces in 142 randomly displaced supercells, with Born charges found by perturbation theory with PBEsol, on the crystal as relaxed in that.", "The forces are those of the ferrimagnetic state that was calculated, at 0 K. Heat that the spins carry is left out, and so is their scattering of phonons. That scattering would lower the lattice's part, above all where the spins are disordered. In our test at 300 K, MnF₂, MnO and MnTe, and NiO and Fe₂O₃ with a U, came out at 0.7 to 1.4 times their measured conductivities, but Cr₂O₃ at 3.4 times.", "The strongest bonds set the cubic forces' share, which says little of a loosely held atom.", "The carriers' medians are weighted by the heat that each mode carries, and that of the free path needn't be the product of the other two. These medians follow whichever modes still carry the heat, so more scattering can raise them.", "Branches are counted from the lowest at each wavevector.", "The phonons' mesh has 75 wavevectors, and a listed mode's share of the heat is that of all its equivalent wavevectors together. The modes nearest Γ also stand for the longer waves that the mesh misses, so their shares, and those of the lowest frequencies, depend on the mesh.", "Tunnelling between branches is in the conductivity, and is left out of the shares of the heat and of the medians.", "The grains' walls are taken to scatter every phonon. The values by axis within one grain have the bulk crystal's tunnelling.", "An element's sites are numbered in the order in which the structure lists them.", "The heat capacity and the diffusivity too are the vibrations' alone.", "Wavevectors q are in the reciprocal axes of the conventional cell.", "The remaining notes are on the crystal's structure and ground state.", "The gap in r²SCAN is typically 20 to 30% too narrow, by our tests.", "r²SCAN can choose the wrong magnetic order, or give one to a crystal that really has none."], "caution": "The crystal's structure or ground state is in some doubt; see the notes after the results.", "structure": {"cell": {"a": 6.679, "b": 6.713, "c": 12.137, "alpha": 94.05, "beta": 90.74, "gamma": 91.53}, "sites": [["Gd", "2i", 0.0518, 0.3267, 0.1165], ["Gd", "2i", 0.118, 0.0873, 0.3598], ["Gd", "2i", 0.3317, 0.8254, 0.1068], ["Gd", "2i", 0.3659, 0.2313, 0.6312], ["Si", "2i", 0.1476, 0.6244, 0.3839], ["Si", "2i", 0.1528, 0.151, 0.8834], ["Si", "2i", 0.3754, 0.7308, 0.5955], ["Si", "2i", 0.4883, 0.67, 0.8248], ["O", "2i", 0.0007, 0.6667, 0.0819], ["O", "2i", 0.0025, 0.9904, 0.8149], ["O", "2i", 0.0328, 0.2322, 0.5721], ["O", "2i", 0.0773, 0.419, 0.3164], ["O", "2i", 0.2276, 0.91, 0.6215], ["O", "2i", 0.2329, 0.0869, 0.0016], ["O", "2i", 0.2894, 0.7759, 0.3157], ["O", "2i", 0.2888, 0.5757, 0.493], ["O", "2i", 0.3028, 0.7101, 0.9059], ["O", "2i", 0.3431, 0.2142, 0.8127], ["O", "2i", 0.3588, 0.4867, 0.1277], ["O", "2i", 0.3784, 0.1376, 0.2093], ["O", "2i", 0.3991, 0.5801, 0.6968], ["O", "2i", 0.4168, 0.173, 0.4453]], "relaxed_in": "r²SCAN", "starting_structure": "a measured one from the Crystallography Open Database"}, "values": {"conductivity_W_per_m_K": 1.7, "conductivity_by_axis_W_per_m_K": {"a": 1.8, "b": 1.9, "c": 1.4}, "principal_conductivities_W_per_m_K": [1.4, 1.9, 2.0], "isotopically_pure_conductivity_W_per_m_K": 1.7, "conductivity_in_100_nm_grains_W_per_m_K": 1.5, "conductivity_by_axis_within_one_100_nm_grain_W_per_m_K": {"a": 1.6, "b": 1.7, "c": 1.3}, "frequency_below_which_heat_is_carried_in_100_nm_grains_cm-1": {"50%": 70, "90%": 248}, "percent_of_heat_by_the_lowest_three_branches_in_100_nm_grains": 39, "lattice_thermal_diffusivity_mm2_per_s": 0.74, "isochoric_heat_capacity_MJ_per_m3_K": 2.32, "heat_carriers": {"median_free_path_nm": 8.9, "median_speed_km_per_s": 2.2, "median_lifetime_ps": 4.0, "percent_of_heat_capacity_that_carries_half_the_heat": 1.1}, "frequency_below_which_heat_is_carried_cm-1": {"50%": 63, "90%": 216}, "percent_of_heat_by_frequency_cm-1": {"0 to 50": 36, "50 to 100": 41, "100 to 150": 9, "150 to 200": 3, "200 to 250": 3, "250 to 300": 2, "300 to 350": 1, "350 to 400": 1, "over 400": 5}, "percent_of_heat_by_branch": {"1": 16, "2": 24, "3": 4, "4": 5, "5": 3, "6": 4, "7 to 132": 43}, "modes_that_carry_the_most_heat": [{"branch": 2, "at": "q = (0, 1/5, 0)", "equivalent_wavevectors": 2, "frequency_cm-1": 29, "speed_km_per_s": 2.7, "lifetime_ps": 28, "percent_of_heat": 5.9}, {"branch": 2, "at": "q = (1/5, 0, 0)", "equivalent_wavevectors": 2, "frequency_cm-1": 29, "speed_km_per_s": 2.7, "lifetime_ps": 25, "percent_of_heat": 5.7}, {"branch": 2, "at": "q = (0, 0, 1/3)", "equivalent_wavevectors": 2, "frequency_cm-1": 27, "speed_km_per_s": 2.7, "lifetime_ps": 17, "percent_of_heat": 3.5}, {"branch": 1, "at": "q = (0, 1/5, 0)", "equivalent_wavevectors": 2, "frequency_cm-1": 24, "speed_km_per_s": 2.7, "lifetime_ps": 14, "percent_of_heat": 3.1}, {"branch": 10, "at": "q = (1/5, 0, 1/3)", "equivalent_wavevectors": 2, "frequency_cm-1": 86, "speed_km_per_s": 4.6, "lifetime_ps": 5.9, "percent_of_heat": 3.1}, {"branch": 6, "at": "q = (0, 0, 1/3)", "equivalent_wavevectors": 2, "frequency_cm-1": 57, "speed_km_per_s": 3.6, "lifetime_ps": 5.2, "percent_of_heat": 2.0}, {"branch": 2, "at": "q = (0, 1/5, −1/3)", "equivalent_wavevectors": 2, "frequency_cm-1": 45, "speed_km_per_s": 3.4, "lifetime_ps": 6.3, "percent_of_heat": 1.9}, {"branch": 1, "at": "q = (1/5, 0, 0)", "equivalent_wavevectors": 2, "frequency_cm-1": 27, "speed_km_per_s": 2.5, "lifetime_ps": 9.7, "percent_of_heat": 1.8}], "heat_capacity_weighted_anharmonic_linewidth_percent_of_frequency": 2.2, "cubic_forces_at_classical_thermal_displacements_percent_of_harmonic": 13, "four_phonon_percent_of_heat_carrying_phonons_scattering": 12, "tunnelling_percent_of_conductivity": 25}, "ground_state": {"method": "r²SCAN", "program": "dft", "energy_above_hull_meV_per_atom": 0, "magnetic_order": "ferrimagnetic", "kind_of_order_is_decided_in_this_method": false}, "notes_on_the_results": {"notes": ["The direction of the lowest principal value lies 15° from c.", "The conductivity would be 11% higher without four-phonon scattering, and 1% lower in the relaxation-time approximation.", "Our own correction for the longest sound waves, which phono3py's mesh samples poorly, gives 14% of the conductivity.", "Tunnelling isn't calculated again for the mean values without four-phonon scattering, with one isotope of each element and in grains, but is held at 0.43 W/(m K).", "By the fitted force constants, the lowest optical mode at Γ is 43 cm⁻¹, moving the atoms mostly along b, with 83% of its kinetic energy on Gd (65% on Gd4 and 13% on Gd2) and 11% on O; and the lowest mode of the waves that double the cell, at q = (0, 0, 1/2), is 16 cm⁻¹, moving the atoms mostly along b, with 74% of its kinetic energy on Gd (31% on Gd4 and 19% on Gd3) and 18% on O. Under 40 cm⁻¹ the fit can be off by tens of cm⁻¹, and can hide a weak instability.", "A separate calculation of its harmonic spectrum, by frozen waves, found no imaginary mode at its own wavevectors.", "The remaining notes are on the crystal's structure and ground state.", "The magnetic order is undecided, since the lowest states are too close to rank with confidence. Its opposed Gd moments are equal, as in an antiferromagnet, and it counts as ferrimagnetic only because no symmetry relates their sites."]}, "run_times": {"this_property": ["Drawing of randomly displaced supercells: 13 s on 4 vCPUs (Intel Xeon).", "r²SCAN single point, 146 runs (spin-polarised): from 29 s (132 atoms, 2 k-points) to 5.7 min (220 atoms, 6 k-points) on 16 vCPUs (AMD EPYC), summing to 2.9 h.", "PBEsol single point, 2 runs (44 atoms, spin-polarised): 96 s (18 k-points) and 4.8 min (90 k-points) on 4 vCPUs (Intel Xeon).", "PBEsol relaxation (44 atoms, 18 k-points, spin-polarised, 8 steps): 1.7 min on 4 vCPUs (AMD EPYC 9R45).", "PBEsol single point with band energies, 2 runs (44 atoms, 90 k-points, spin-polarised): 5 s (bands at 52 k-points) and 6 s (bands at 105 k-points) on one H100 GPU.", "PBEsol DFPT permittivity and Born charges with their ground state (44 atoms, 18 k-points, 32-point k-mesh for the field's response in a reduced basis, spin-polarised): 9.9 min on 16 vCPUs (AMD EPYC).", "phono3py and FourPhonon, phonon Boltzmann transport with three-phonon scattering and randomly sampled four-phonon processes, after a fit of force constants to given forces (44 atoms, 75 three-phonon q-points): 75 min on 16 vCPUs (Intel Xeon).", "Together these used 69 vCPU-hours and 11 s of an H100."]}}